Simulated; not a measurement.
{"compound": "Fe2(iPr-amd)4", "formula": "C32H68Fe2N8", "g_per_mol": 676.6, "ligands_with_charges_guessed_from_their_bond_lengths": {"iPr-amd": "CC(C)N=C(C)[N-]C(C)C, bound 2 by 2 N to 2 metal atoms, 2 by 2 N"}, "crystal": "The start is a measured structure (at 293 K, Booyong S. Lim et al., 2003, doi:10.1021/ic0345424; COD 4312580). As it's used here, it's in C2/c and is made of molecules, with 2 C32H68Fe2N8 in a primitive cell.", "method": "Plane-wave PAW DFT in VASP 6.6.1, at 520 eV, without spin–orbit coupling. rev-vdW-DF2 relaxed the crystal, with its cell and in its starting symmetry unless a mode at Γ proved clearly unstable, and the free molecule. r²SCAN-D4, r²SCAN+rVV10 and, in all but the dearest crystals, PBE0-D4 are single points on those structures. The compound is taken to stay this crystal and to evaporate whole: melting, other crystal forms, the loss of a ligand and decomposition weren't calculated, so a value doesn't show that it can be sublimed. Each molecule is in a cube that keeps it over 9 Å from its images, with a dipole correction. The crystal's k-mesh is 2×2×1 for its energies, in a primitive cell of 9.6×12.4×17.9 Å, and repeats over at least 10.5 Å for its relaxation. PBE0's exact exchange is cut off at 7 Å in both phases. No other size of molecule was tried in the vapour. Its vibrations weren't calculated, so it has no vapour pressure, and the crystal's stability is untested.", "known_errors": ["In a check against measurements, rev-vdW-DF2 met our marks for enthalpies and temperatures, but missed our mark for changes between like compounds. They're mostly halides, carbonyls, cyclopentadienyls and β-diketonates, with no amide or alkoxide. Some vibrations, single points and gases' shapes were redone after its first scores.", "On 69 measured crystals the enthalpy's mean error was 13% in rev-vdW-DF2, 13% in r²SCAN-D4, 19% in r²SCAN+rVV10 and 11% in PBE0-D4, with biases of +8%, +3%, +17% and +3%. Part of that is the measurements', as two of one compound differ by 13% on average, in the 39 that have several. In rev-vdW-DF2 the change between 92 like pairs was off by 14 kJ/mol (81% of its mean size), with the right sign in 40 of the 53 changes of 10 kJ/mol or more.", "On 29, the kelvins at which a measured pressure is reached were off by 8%, 12%, 8% and 12%, in that order of methods, and the pressures by a mean 1.0, 1.6, 1.0 and 1.7 powers of ten. For the 16 metal-organics, hypothetical packings included, log10 of the calculated pressure over the measured one averaged +1.2, +1.9, +0.1 and +2.4, and 9 M(acac)3's entropies of sublimation were 12 to 20% too high, which r²SCAN+rVV10's high enthalpies offset.", "Hypothetical packings were off by 24% in 25 enthalpies and 15% in 6 temperatures, in rev-vdW-DF2. The worst temperature, ZrBr4's, was off by -44%.", "A second DFT program, our DFT code, repeated 44 early crystals' static energies on the same structures. It differed by a mean 1.5% in r²SCAN+rVV10, but was always lower in rev-vdW-DF2: by 4 to 7% for compounds with carbon, and by up to 18% for halides.", "In small crystals, 680 eV (six tested) or finer grids (five) moved the static energies by 0.6% at most. Another 3 Å on the least vacuum and the mesh's least repeat (eleven) moved them by up to 0.3%, or 2% in SbI3. A larger cell for the vibrations moved six crystals' entropies by up to 1.6%, and their lowest optical modes by up to 7%, but in 39 whose first cell had forces of over 0.04 eV/Å it moved the entropy by up to 6%, and in 17 of those a low mode by 10 to 58%. ", "For a random 30 early molecules of over 35 atoms, a longer search of the gas's shapes, from another seed, gained at most 0.6 kJ/mol (0.3% of the static energy). "], "spin": {"net_unpaired_electrons": "8", "about": "The lowest that a first search found in r²SCAN, for the molecule in its starting shape. It's held in both phases, with the crystal's molecules parallel. The others may differ in a metal's own spin, and so needn't be a ladder of couplings. A second search started with some metals' moments reversed or lowered, and the others are the lowest from both. The monomer's spin was chosen separately.", "others_in_kJ_per_mol_above_it": {"0 (opposed spins)": 4, "6": 115, "2 (partly opposed)": 117, "4": 134, "10": 254, "0": 451}}, "sublimation": [{"change": "Fe2(iPr-amd)4, crystal → Fe2(iPr-amd)4, gas", "static_energy_kJ_per_mol": {"rev-vdW-DF2": 175.6, "r²SCAN-D4": 148.6, "r²SCAN+rVV10": 178.4, "range": "29.8 kJ/mol, 18% of their mean size"}, "enthalpy_at_298_K_kJ_per_mol_guessed_as_2RT_less": {"rev-vdW-DF2": 170.6, "r²SCAN-D4": 143.6, "r²SCAN+rVV10": 173.4, "range": "29.8 kJ/mol, 18% of their mean size"}}, {"change": "1/2 Fe2(iPr-amd)4, crystal → FeC16H34N4 (the monomer), gas", "static_energy_kJ_per_mol": {"rev-vdW-DF2": 136.7, "r²SCAN-D4": 138.3, "r²SCAN+rVV10": 157.8, "range": "21.1 kJ/mol, 15% of their mean size"}, "enthalpy_at_298_K_kJ_per_mol_guessed_as_2RT_less": {"rev-vdW-DF2": 131.7, "r²SCAN-D4": 133.3, "r²SCAN+rVV10": 152.8, "range": "21.1 kJ/mol, 15% of their mean size"}}], "parts_of_the_first_static_energy_kJ_per_mol": {"parting_the_rigid_molecules_in_rev-vdW-DF2": 178.9, "their_relaxing_in_the_gas_in_rev-vdW-DF2": -3.3, "the_D4_term_of_r²SCAN-D4": 112.0}, "in_rev-vdW-DF2": {"mean_bonds_Å": {"measured": {"Fe–N": 2.093}, "relaxed_crystal": {"Fe–N": 2.077}, "gas": {"Fe–N": 2.08}}, "crystal": {"density_g_per_cm3": 1.219, "short_contacts_between_molecules_Å": {"H···H": 2.1, "C···H": 2.91, "C···C": 3.62}, "space_group": "C2/c", "hall_symbol": "-C 2yc", "cell_Å_and_degrees": [22.942, 9.56, 17.924, 90.0, 110.28, 90.0], "fractional_sites": "Fe 0.9342 0.2693 0.2178; N 0.9697 0.1714 0.1413; N 0.5339 0.8601 0.1717; N 0.8500 0.1768 0.2143; N 0.8525 0.3652 0.1422; C 0.5036 0.7640 0.1177; C 0.5078 0.7563 0.0353; C 0.8763 0.0708 0.0377; C 0.9485 0.9214 0.1465; C 0.6308 0.9603 0.1605; C 0.5542 0.1100 0.1963; C 0.7961 0.9453 0.1914; C 0.8694 0.0196 0.3262; C 0.8752 0.5116 0.0449; C 0.8023 0.6004 0.1110; C 0.7471 0.2673 0.1239; C 0.9437 0.0475 0.0924; C 0.5621 0.9834 0.1487; C 0.8213 0.0694 0.2479; C 0.8261 0.4698 0.0804; C 0.8170 0.2702 0.1609; H 0.5326 0.8454 0.0220; H 0.5332 0.6610 0.0301; H 0.9614 0.2496 0.9890; H 0.8465 0.0882 0.0735; H 0.8589 0.9785 0.9995; H 0.8723 0.1626 0.9991; H 0.9973 0.8953 0.1797; H 0.9258 0.8291 0.1115; H 0.9257 0.9454 0.1899; H 0.6377 0.8651 0.1298; H 0.6580 0.9491 0.2242; H 0.6491 0.0501 0.1369; H 0.5049 0.1357 0.1821; H 0.5781 0.2023 0.1834; H 0.5743 0.0870 0.2604; H 0.7623 0.9792 0.1339; H 0.7726 0.8692 0.2177; H 0.8342 0.8913 0.1794; H 0.8814 0.1049 0.3702; H 0.9123 0.9872 0.3164; H 0.8518 0.9306 0.3511; H 0.8890 0.4213 0.0165; H 0.9172 0.5500 0.0923; H 0.8577 0.5947 0.0000; H 0.7799 0.6736 0.0617; H 0.8411 0.6555 0.1554; H 0.7682 0.5740 0.1395; H 0.7278 0.3727 0.1082; H 0.7258 0.2191 0.1639; H 0.7328 0.2050 0.0685; H 0.9718 0.0238 0.0547; H 0.5369 0.0071 0.0853; H 0.7817 0.1151 0.2621; H 0.7860 0.4243 0.0318"}, "gas": {"Fe2(iPr-amd)4": {"search": "The learned potential OrbMol-v2 relaxed 40 shaken starts, with any groups turned, and no other isomer tried. DFT relaxed the shape that it has in the crystal's start, and the potential's lowest. They ended within 0.3 kJ/mol.", "ligand_atoms_at_bonding_distance": "Fe has 4 N (×2)", "dipole_D_in_r²SCAN": 0.23, "structure_Å": "Fe 0.914 1.025 0.361; Fe -0.923 -1.027 -0.329; N 1.917 -0.555 -0.482; N 0.552 -1.708 0.925; N -1.026 1.572 0.745; N -1.405 0.702 -1.322; N 1.858 2.855 -0.112; N 2.280 1.754 1.782; N -1.402 -2.723 -1.493; N -2.797 -1.903 0.041; C 1.739 -1.624 0.304; C -1.709 1.632 -0.409; C 2.817 -2.675 0.446; C -2.746 2.695 -0.694; C 4.242 0.302 -0.764; C 2.650 0.127 -2.712; C -0.199 -4.011 1.528; C -0.602 -2.042 3.053; C -0.800 3.723 1.990; C -1.169 1.532 3.184; C -3.201 -0.002 -2.902; C -0.835 0.396 -3.680; C 3.160 3.932 -1.955; C 0.643 3.988 -1.883; C 3.054 -0.060 3.214; C 2.487 2.165 4.235; C -1.502 -3.454 -3.883; C 0.606 -3.628 -2.516; C -4.282 -0.294 1.112; C -4.238 -2.670 1.930; C 3.627 3.829 1.387; C -3.650 -3.836 -1.307; C 3.079 -0.488 -1.381; C 0.341 -2.663 2.025; C -1.462 2.340 1.922; C -1.922 0.821 -2.694; C 1.922 3.972 -1.044; C 3.041 1.453 2.989; C -0.922 -3.684 -2.478; C -4.089 -1.755 0.702; C 2.569 2.814 1.019; C -2.600 -2.823 -0.910; H 2.619 -3.368 1.271; H 2.876 -3.271 -0.479; H 3.804 -2.218 0.602; H -3.038 3.247 0.206; H -2.340 3.426 -1.412; H -3.649 2.263 -1.147; H 3.944 1.349 -0.613; H 5.117 0.278 -1.433; H 4.541 -0.111 0.212; H 1.927 -0.520 -3.228; H 3.519 0.277 -3.373; H 2.168 1.100 -2.533; H 0.471 -4.462 0.779; H -1.185 -3.872 1.062; H -0.303 -4.715 2.370; H -0.145 -1.158 3.519; H -0.848 -2.768 3.844; H -1.531 -1.727 2.558; H -0.999 4.310 1.080; H 0.290 3.614 2.093; H -1.181 4.287 2.856; H -1.764 0.608 3.204; H -1.403 2.120 4.086; H -0.105 1.256 3.207; H -3.984 0.272 -2.177; H -2.982 -1.072 -2.778; H -3.598 0.160 -3.917; H 0.022 1.082 -3.637; H -1.224 0.384 -4.711; H -0.477 -0.612 -3.424; H 4.092 3.903 -1.371; H 3.191 4.822 -2.604; H 3.137 3.039 -2.598; H -0.234 4.132 -1.236; H 0.523 3.027 -2.410; H 0.668 4.798 -2.628; H 3.539 -0.576 2.372; H 2.022 -0.437 3.292; H 3.593 -0.317 4.139; H 3.149 2.004 5.102; H 1.490 1.776 4.490; H 2.389 3.250 4.074; H -2.602 -3.474 -3.875; H -1.152 -4.235 -4.578; H -1.186 -2.477 -4.276; H 1.022 -3.906 -1.537; H 0.943 -2.605 -2.751; H 1.008 -4.315 -3.277; H -4.277 0.363 0.230; H -3.460 0.023 1.774; H -5.235 -0.156 1.646; H -5.261 -2.612 2.336; H -3.538 -2.366 2.724; H -4.024 -3.720 1.683; H 3.633 4.036 2.465; H 3.485 4.776 0.851; H 4.626 3.443 1.120; H -3.208 -4.697 -1.824; H -4.378 -3.371 -1.994; H -4.209 -4.202 -0.436; H 3.435 -1.512 -1.594; H 1.304 -2.841 2.540; H -2.558 2.479 1.878; H -2.158 1.880 -2.904; H 1.952 4.930 -0.480; H 4.096 1.776 2.857; H -1.201 -4.713 -2.164; H -4.905 -2.010 -0.008"}, "FeC16H34N4 (the monomer)": {"search": "The learned potential OrbMol-v2 relaxed 40 shaken starts, with its groups turned and its ligands swung about the metal. DFT relaxed the shape that it has in the crystal's start, and the potential's lowest. They ended within 0.3 kJ/mol. A longer search with the potential, from another seed, then proposed a form. DFT relaxed that, which gained under 0.3 kJ/mol, if anything.", "net_unpaired_electrons": 4, "ligand_atoms_at_bonding_distance": "Fe has 4 N", "dipole_D_in_r²SCAN": 0.11, "structure_Å": "Fe 0.001 -0.032 0.022; N 0.410 0.330 1.957; N -0.995 1.546 0.763; N 1.136 -0.314 -1.614; N -0.531 -1.646 -1.045; C -0.419 1.382 1.960; C -0.676 2.284 3.140; C 2.570 0.809 3.033; C 1.622 -1.529 2.926; C -3.418 1.935 0.696; C -1.855 3.016 -0.964; C 1.533 1.205 -3.507; C 3.103 1.095 -1.532; C -2.784 -2.407 -0.562; C -0.808 -3.940 -0.216; C 0.658 -2.247 -3.173; C 1.292 -0.041 3.049; C -2.021 2.533 0.477; C 2.161 0.301 -2.438; C -1.400 -2.810 -1.071; C 0.429 -1.402 -1.946; H -0.199 1.906 4.053; H -0.283 3.294 2.941; H -1.756 2.385 3.326; H 3.253 0.517 3.848; H 2.336 1.879 3.143; H 3.092 0.673 2.072; H 0.705 -2.135 2.962; H 2.293 -1.853 3.736; H 2.118 -1.723 1.960; H -3.556 1.067 0.032; H -4.207 2.674 0.479; H -3.543 1.589 1.734; H -0.864 3.474 -1.110; H -2.628 3.755 -1.227; H -1.938 2.161 -1.656; H 0.931 1.990 -3.020; H 0.867 0.631 -4.171; H 2.306 1.688 -4.125; H 2.536 1.872 -0.993; H 3.896 1.583 -2.119; H 3.570 0.436 -0.785; H -3.219 -1.620 -1.197; H -2.704 -2.009 0.463; H -3.468 -3.270 -0.550; H -1.460 -4.828 -0.222; H -0.693 -3.594 0.824; H 0.187 -4.236 -0.584; H 0.761 -3.309 -2.902; H 1.557 -1.937 -3.718; H -0.203 -2.167 -3.857; H 0.782 0.112 4.024; H -1.905 3.409 1.148; H 2.762 -0.480 -2.949; H -1.510 -3.180 -2.111"}}}, "doubts": ["Some of these results are doubtful; see the notes after them."], "notes_on_the_results": {"doubts": ["The crystal has no energy in PBE0-D4, whose run failed."]}, "run_times": ["r²SCAN single point on a molecule, to choose its spin, in VASP, 8 runs (110 atoms): 140 to 2,412 s each on 32 vCPUs (AMD EPYC, Intel Xeon).", "rev-vdW-DF2 relaxation of a crystal and its cell in VASP (220 atoms): 4,159 s on 32 vCPUs (AMD EPYC).", "single points on a crystal, up to r²SCAN+rVV10, in VASP (220 atoms): 4,297 s on 32 vCPUs (AMD EPYC).", "single points in VASP, with no result as it passed its time limit: 54,004 s on 32 vCPUs (AMD EPYC).", "single points in VASP, with no result as it passed its time limit: 54,004 s on 60 vCPUs (Intel Xeon).", "rev-vdW-DF2 single point on a molecule in its crystal's shape, in VASP (110 atoms): 1,471 s on 32 vCPUs (AMD EPYC).", "a search of a molecule's shapes, with the learned potential OrbMol-v2, 3 runs (55 to 110 atoms): 400 to 720 s each on 8 vCPUs (AMD EPYC, Intel Xeon).", "rev-vdW-DF2 relaxation of a molecule in VASP, 2 runs (110 atoms): 3,372 to 3,896 s each on 32 vCPUs (AMD EPYC).", "single points on a molecule, up to r²SCAN+rVV10, in VASP (110 atoms): 5,530 s on 32 vCPUs (AMD EPYC).", "single points on a molecule, up to PBE0, in VASP (110 atoms): 8,030 s on 32 vCPUs (AMD EPYC).", "r²SCAN single point on a molecule, to choose its spin, in VASP, 3 runs (55 atoms): 119 to 441 s each on 16 vCPUs (AMD EPYC).", "rev-vdW-DF2 relaxation of a molecule in VASP, 3 runs (55 atoms): 1,785 to 7,963 s each on 16 vCPUs (AMD EPYC).", "single points on a molecule, up to r²SCAN+rVV10, in VASP (55 atoms): 5,337 s on 16 vCPUs (AMD EPYC).", "single points on a molecule, up to PBE0, in VASP (55 atoms): 5,528 s on 16 vCPUs (AMD EPYC)."]}